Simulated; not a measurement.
{"step": "Rh(CH3NC(CH3)NCH2)* → Rh* + CH3NC(CH3)NCH2*", "face": "RhAl(110)", "about": "Part of a network of reactions for the thermal atomic layer deposition of RhAl on itself. The slab was cut from the crystal at rev-vdW-DF2's lattice (a = 2.990 Å), and is 6.4 Å thick, with its lowest 50% of atoms held and Al and Rh outermost. In rev-vdW-DF2 it had the lowest surface energy of 8 endings of 5 low-index faces that aren't polar, each in its smallest cell, at chemical potentials midway between those of the film's equilibria with its two neighbouring solids. In rev-vdW-DF2's tests of this slab with Cl, CO and an adatom, a finer k-mesh than the energies' moved an energy of adsorption by up to 0.04 eV (2.3%), a wider cell (where the site was the same) by 0.009 eV (0.5%), and more held layers by 0.06 eV (3.7%), where the percentages are of those energies' mean size.", "method": "Plane-wave PAW DFT in our DFT code. rev-vdW-DF2 made the structures and vibrations, from starts that learned potentials proposed, and r²SCAN+rVV10, optB88-vdW and RPBE are single points on those structures. optB88-vdW is close kin to rev-vdW-DF2, so their agreement shows little, and RPBE has no dispersion, so it binds large fragments too weakly. A star marks what is adsorbed. Each fragment is alone in its cell on a clean face, where a film that grows is crowded and rough. Energies are electronic, with no zero-point energy unless they say so. The slab is Al32Rh32, with its lowest 32 atoms held, in a cell of 1.01 nm² by 25 Å, with a dipole correction. Its k-mesh is 2×2 shifted for structures and 3×3 for energies, which are extrapolated from a Gaussian smearing of 0.2 eV. Each energy had a search for lower electronic states. rev-vdW-DF2's also tested for a magnet, and the other methods have spin only where it found one. Wavenumbers are with the slab held still, so by the reduced mass the stretch of a bond to one of its atoms is too low, by up to about half where that atom is much the lighter. Reactants and products are each at their lowest found, and apart, from runs that aren't among those timed here. Atoms count as bonded within 1.22 times the sum of their covalent radii plus 0.1 Å, and hollows of different stacking aren't told apart.", "search": "The learned potential PET-MAD began 32 scans, and refined the lowest, which it also tried at 24 other places. Another learned potential climbed from 32 copies of the lowest tops. DFT tried 2 of the lowest paths, and a lower one may exist. Moves between sites and conformers are taken to be faster than the step. One calculator jumped between all these structures, which is the likely cause of any warning on its trajectory's energy.", "known_errors": ["Against 15 barriers of small molecules on Ru, Rh, Ir and NiAl, derived from measurements (three are those of functionals that match molecular beams, one of them RPBE), the mean absolute error was 0.41 eV (46% of the mean size) in rev-vdW-DF2, 0.50 (55%) in r²SCAN+rVV10, 0.35 (39%) in optB88-vdW and 0.16 (18%) in RPBE. On average rev-vdW-DF2 put the 7 from the gas 0.56 eV (77%) too low, the 5 splittings on the surface 0.29 eV (31%) too low and the 3 recombinations 0.28 eV (22%) too high. In rev-vdW-DF2, 29 differences between them of over 0.2 eV (0.87 on average) were 58% off, and 86% had the right sign. So rev-vdW-DF2 missed our pass mark (0.2 eV and 25%, with differences under 50% off and 85% right in sign). RPBE met it. Trends between faces are barely tested. No measured case had a halogen, a precursor or a large ligand, or was on Mo or a silicide.", "In all 26 whole reactions that were checked against tabulated enthalpies (of metal halides, carbonyls and RuO₄), all four methods put the way from the gaseous precursor to the film too far uphill, by a mean 1.6 to 1.9 eV a molecule (47% to 57% of the mean size). Their spread doesn't show this error, and how it's shared among the steps is unknown.", "A random 162 steps were searched again on PET-MAD alone, about three times as hard and from another seed. In rev-vdW-DF2 its top was over 0.1 eV lower (about 14% of a typical barrier) in 24, and that much higher in 11. Only 10 of the lower ones were converged saddles that lead to the products, and those were at most 0.5 eV lower.", "As a test of the program alone, VASP made r²SCAN+rVV10 single points on the same structures for 1099 steps of smaller fragments without spin. Its barriers differed from our DFT code's by a mean 0.004 eV (0.6% of their mean size), and by at most 0.03."], "outcome": "The top is a saddle that was converged on DFT's forces, with a negative curvature along its mode. DFT relaxations from its two sides gave the structures before and after it. Those could stop at 0.05 eV/Å, so either may be a shelf and no true minimum.", "top_above_the_reactants_eV": {"rev-vdW-DF2": 0.34, "r²SCAN+rVV10": 0.41, "optB88-vdW": 0.33, "RPBE": 0.36, "range": "0.08 eV, 22% of their mean size (0.08 eV without RPBE)"}, "reaction_energy_eV": {"rev-vdW-DF2": 0.01, "r²SCAN+rVV10": 0.04, "optB88-vdW": -0.01, "RPBE": 0.0, "range": "0.05 eV, of values near zero (0.05 eV without RPBE)", "signs": "too near zero to tell"}, "rates": {"about": "By transition-state theory, at kT/h over the highest in free energy of the top and the two sides, with no tunnelling, diffusion or count of equivalent paths. Where two fragments meet, a constant is per site, and is to be multiplied by both coverages. The adsorbate's atoms vibrate harmonically on a rigid slab, with imaginary modes and those under 50 cm⁻¹ raised to that, which understates the entropy of what is loosely bound.", "°C": [200, 300, 400], "forward": {"rev-vdW-DF2_zero_point_change_to_the_top_eV": 0.0, "rev-vdW-DF2_prefactor_over_the_top_at_300_°C_per_s": "2.0e+12", "log10_rate_constant_per_s": {"rev-vdW-DF2": [8.7, 9.3, 9.8], "r²SCAN+rVV10": [8.0, 8.7, 9.3], "optB88-vdW": [8.8, 9.4, 9.8], "RPBE": [8.4, 9.1, 9.6], "range": [0.8, 0.7, 0.5], "range_without_RPBE": [0.8, 0.7, 0.5]}}, "backward": {"rev-vdW-DF2_zero_point_change_to_the_top_eV": -0.01, "rev-vdW-DF2_prefactor_over_the_top_at_300_°C_per_s": "1.5e+12", "log10_rate_constant_per_s": {"rev-vdW-DF2": [8.8, 9.4, 9.8], "r²SCAN+rVV10": [8.4, 9.1, 9.6], "optB88-vdW": [8.6, 9.3, 9.7], "RPBE": [8.4, 9.1, 9.5], "range": [0.4, 0.3, 0.3], "range_without_RPBE": [0.4, 0.3, 0.2]}}}, "in_rev-vdW-DF2": {"apart": {"Rh(CH3NC(CH3)NCH2)*": "Rh to 2 Al and 2 Rh; N to 1 Rh; N to 1 Al", "Rh*": "Rh to 2 Al and 2 Rh", "CH3NC(CH3)NCH2*": "C to 1 Rh; N to 1 Al and 1 Rh; N to 1 Al"}, "along_the_path": {"before": {"eV_against_the_top_on_the_structures_mesh": -0.03, "parting_Rh1–N5_Å": 2.28, "bonded": "Rh to 2 Al and 2 Rh; C to 1 Rh; N to 1 Rh; N to 1 Al"}, "top": {"eV_against_the_top_on_the_structures_mesh": 0.0, "parting_Rh1–N5_Å": 2.69, "bonded": "Rh to 2 Al and 2 Rh; C to 1 Rh; N to 1 Rh; N to 1 Al"}, "after": {"eV_against_the_top_on_the_structures_mesh": -0.21, "parting_Rh1–N5_Å": 3.5, "bonded": "Rh to 2 Al and 2 Rh; C to 1 Rh; N to 1 Al and 1 Rh; N to 1 Al"}}, "at_the_top": {"bonds_to_the_slab_Å": {"Rh1–Al(s)": [2.31, 2.34], "Rh1–Rh(s)": [2.67, 2.79], "C2–Rh(s)": [2.19], "N5–Rh(s)": [2.1], "N11–Al(s)": [1.97]}, "own_bonds_Å": {"C2–N5": 1.47, "N5–C6": 1.35, "C6–C7": 1.5, "C6–N11": 1.33, "N11–C12": 1.46}, "bader_charge_e": -1.76, "bader_charges_e": {"Rh1": -0.94, "C2": 0.16, "N5": -1.1, "C6": 0.99, "C7": 0.02, "N11": -1.34, "C12": 0.33}, "work_function_eV": {"clean": 5.05, "with_it": 3.83}, "d_band_centre_of_the_bonded_atoms_when_clean_eV": -1.61, "largest_move_of_a_slab_atom_Å": 0.27, "wavenumbers_cm-1": "59i 67 89 116 134 142 150 187 189 208 232 265 299 359 471 530 549 623 653 822 924 988 1004 1057 1083 1121 1133 1144 1345 1354 1379 1408 1416 1435 1436 1441 1478 2903 2919 2936 2967 2972 2990 3007 3056", "structure_Å": "Rh1 0.00 0.00 1.59; C2 -3.17 -0.42 1.97; H3 -4.13 -0.36 2.50; H4 -2.50 -1.14 2.46; N5 -2.53 0.89 1.81; C6 -2.80 1.93 2.64; C7 -3.29 1.65 4.03; H8 -3.13 0.61 4.31; H9 -4.37 1.87 4.11; H10 -2.77 2.30 4.76; N11 -2.65 3.17 2.19; C12 -2.82 4.29 3.12; H13 -3.82 4.29 3.59; H14 -2.73 5.23 2.55; H15 -2.04 4.30 3.90; Al(s) -0.84 -1.43 -0.06; Al(s) 0.96 1.28 -0.08; Rh(s) -1.73 1.10 -0.12; Rh(s) 1.78 -1.27 -0.15; Rh(s) -3.42 -1.21 -0.06; Al(s) -2.56 3.56 0.26"}}, "run_times": ["a search for a fragment's poses with the learned potential PET-MAD (79 atoms): 632 s on 16 vCPUs (AMD EPYC).", "a search for a step's saddles with the learned potential PET-MAD (79 atoms): 624 s on 16 vCPUs (AMD EPYC).", "rev-vdW-DF2 search for a saddle and its ends in our DFT code, with the learned potential PET-MAD choosing the steps (79 atoms): 375 s on 16 vCPUs (AMD EPYC).", "rev-vdW-DF2 relaxation of a slab in our DFT code (64 atoms): 21 s on 16 vCPUs (AMD EPYC).", "rev-vdW-DF2 single point on a slab in our DFT code, with a search for lower electronic states, 3 runs (64 to 79 atoms): 12 to 233 s each on 16 vCPUs (AMD EPYC).", "r²SCAN+rVV10 single point on a slab in our DFT code, with a search for lower electronic states, 2 runs (64 to 79 atoms): 72 to 110 s each on 16 vCPUs (AMD EPYC).", "optB88-vdW single point on a slab in our DFT code, with a search for lower electronic states, 2 runs (64 to 79 atoms): 21 to 49 s each on 16 vCPUs (AMD EPYC).", "RPBE single point on a slab in our DFT code, with a search for lower electronic states, 2 runs (64 to 79 atoms): 18 to 33 s each on 16 vCPUs (AMD EPYC).", "searches for saddles and their ends with a learned potential, and not DFT (79 atoms): 8 s on one shared H100.", "rev-vdW-DF2 force constants of an adsorbate by finite differences in our DFT code, 3 runs (79 atoms): 307 to 493 s each on 16 vCPUs (AMD EPYC)."]}